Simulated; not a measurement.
{"formula": "Y6GeSb2Se3", "space_group": "C2/m", "property": "relaxed structure and formation energy", "method": {"name": "r²SCAN+rVV10", "program": "dft"}, "notes": ["A learned potential took the relaxation's first steps, and DFT finished it. No distortion of lower symmetry was looked for, except any that an order of spins or orbitals brings, so the crystal may be unstable against one.", "The values with spin–orbit coupling rest on a further run, with no atom moved. All the others leave it out.", "The hull is built from a list of measured and predicted phases of these elements, in the same method. Most of those were relaxed by a learned potential and then loosely by DFT, which in a few left the potential's cell as it was.", "In our tests the cohesive energies of 22 transition metals missed by 0.4 eV per atom on average, and a compound carries its elements' errors in proportion.", "The states at the Fermi level are averaged over about 0.1 eV.", "A label such as Y1 counts that element's sites, in the structure's order.", "The formation energy is relative to hcp Y (ferromagnetic in r²SCAN+rVV10, unlike the real metal; the moments lower that metal by about 40 meV per Y atom), diamond Ge, rhombohedral Sb and trigonal Se.", "Our list of phases has no other structure of this formula, so none was compared."], "structure": {"cell": {"a": 18.229, "b": 4.193, "c": 8.383, "beta": 102.71}, "sites": [["Y", "4i", 0.1603, 0, 0.0737], ["Y", "4i", 0.1632, 0, 0.589], ["Y", "4i", 0.4979, 0, 0.2345], ["Ge", "2a", 0, 0, 0], ["Sb", "4i", 0.3328, 0, 0.6654], ["Se", "2c", 0, 0, 0.5], ["Se", "4i", 0.3315, 0, 0.1655]], "relaxed_in": "r²SCAN+rVV10", "before_relaxation": {"source": "a calculated one from the Alexandria database", "space_group": "C2/m", "cell": {"a": 18.369, "b": 4.218, "c": 8.429, "beta": 102.78}, "sites": [["Y", "4i", 0.1598, 0, 0.0733], ["Y", "4i", 0.1624, 0, 0.5891], ["Y", "4i", 0.4981, 0, 0.2349], ["Ge", "2a", 0, 0, 0], ["Sb", "4i", 0.3324, 0, 0.6652], ["Se", "2c", 0, 0, 0.5], ["Se", "4i", 0.3315, 0, 0.1653]]}}, "values": {"formation_energy_eV_per_atom": -1.712, "energy_above_hull_meV_per_atom": 31, "cohesive_energy_eV_per_atom": 5.36, "band_gap_eV": 0.0, "states_at_fermi_level_per_eV_per_atom": 0.29, "unenhanced_sommerfeld_coefficient_mJ_per_K2_per_mol_of_atoms": 0.69, "density_g_per_cm3": 5.77, "volume_Å3_per_atom": 26.04, "magnetic_order": "none", "formation_energy_with_spin_orbit_eV_per_atom": -1.712, "band_gap_with_spin_orbit_eV": 0.0, "states_at_fermi_level_with_spin_orbit_per_eV_per_atom": 0.29, "dimensions_of_bonding": 3, "is_polar": false, "nearest_neighbours_Å": {"Y–Ge": 2.85, "Y–Se": 2.9, "Y–Sb": 3.0}, "neighbours": {"Y1": "1 Ge at 2.85 Å, 3 Se (2 at 2.93 and 1 at 3.05 Å) and 2 Sb at 3.01 Å", "Y2": "3 Se (1 at 2.90 and 2 at 2.92 Å) and 3 Sb (2 at 3.00 and 1 at 3.02 Å)", "Y3": "2 Ge at 2.88 Å, 3 Se (1 at 2.96 and 2 at 3.05 Å) and 1 Sb at 3.01 Å", "Ge": "6 Y (2 at 2.85 and 4 at 2.88 Å) [octahedron, angles 87 to 93°]", "Sb": "6 Y (2 at 3.00, 3 at 3.01 and 1 at 3.02 Å) [octahedron, angles 85 to 92°]", "Se1": "6 Y (2 at 2.90 and 4 at 3.05 Å) [SeY₆ octahedron, angles 87 to 93°]", "Se2": "6 Y at 2.92 to 3.05 Å [SeY₆ octahedron, angles 86 to 93°]"}, "shortest_distances_of_other_pairs_Å": {"Y–Y": 3.95}, "lowest_mixture_of_other_formulas": [{"formula": "Y6Sb5Se", "space_group": "C2/m", "share_of_atoms": 0.4, "formation_energy_eV_per_atom": -1.53, "structure_is_from": "Alexandria"}, {"formula": "Y10Ge3Se7", "space_group": "C2/m", "share_of_atoms": 0.333, "formation_energy_eV_per_atom": -1.87, "structure_is_by_analogy": true}, {"formula": "Y4GeSe3", "space_group": "I4/mmm", "share_of_atoms": 0.267, "formation_energy_eV_per_atom": -1.907, "structure_is_from": "Alexandria"}], "energy_above_that_mixture_meV_per_atom": 31}, "notes_on_the_results": {"notes": ["Through its 3 Se, each Y shares edges with 3 Y, and corners with 9 Y (Y–Se–Y 86 to 180°). That count leaves out Ge and Sb.", "No lower state came from starting with parallel spins."], "on_the_method": {"known_error": "On compounds with a large volume per atom in our tests, it missed measured formation enthalpies by 0.06 eV per atom and volumes by 1.7% on average. Its competing phases and elements may have used any of our builds. Put on one zero, their energies agreed within 0.13 meV per atom in nine of ten, but about one magnetic run in fifty ended in another state."}}, "run_times": {"relaxation_and_ground_state": ["The learned potential PET-MAD, first guess at the structure, which DFT may not use (12 atoms): 9 s on 4 vCPUs (AMD EPYC).", "r²SCAN+rVV10 single point (12 atoms, 36 k-points, spin-polarised): 22 s on 4 vCPUs (AMD EPYC).", "r²SCAN+rVV10 single point, 4 runs (12 atoms): from 9 s (120 k-points, light settings) to 16 s (288 k-points) on 16 vCPUs (AMD EPYC), summing to 50 s.", "r²SCAN+rVV10 relaxation (12 atoms, 144 k-points, 5 steps): 20 s on 16 vCPUs (AMD EPYC).", "r²SCAN+rVV10 single point with band energies (12 atoms, 160 k-points, bands at 225 k-points): 23 s on 16 vCPUs (AMD EPYC).", "r²SCAN+rVV10 single point with density of states (12 atoms, 80 k-points, 640-point k-mesh for the density of states): 17 s on 16 vCPUs (AMD EPYC).", "r²SCAN+rVV10+SOC single point with density of states (12 atoms, 80 k-points, 640-point k-mesh for the density of states): 57 s on 16 vCPUs (AMD EPYC).", "Together these used 47 vCPU-minutes."]}}